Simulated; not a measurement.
{"formula": "LaPuBr6", "space_group": "R-3", "property": "band gap", "method": {"name": "HSE06, without phonons or spin–orbit coupling", "program": "dft", "known_error": "We have no test on such magnets, and in our tests on four magnetic dioxides of actinides HSE06 missed the measured gap by 0.3 eV on average."}, "notes": ["The least direct gap is taken within one spin.", "Spin–orbit coupling, which is left out, splits a partly filled f shell, and may change this gap markedly.", "Coordinates of k are in the reciprocal axes of the conventional cell.", "The remaining notes are on the crystal's structure and ground state.", "A partly filled 5f shell has several states in r²SCAN, and a calculation can end in one that is up to 0.1 eV per atom above the lowest, with another gap and another ranking of the magnetic orders.", "r²SCAN puts the filled 5f levels of plutonium too high and the empty ones too low, so the real gap may be much wider than r²SCAN's, as it was by 1.5 to 2 eV in our tests of three dioxides.", "r²SCAN+rVV10 can choose the wrong magnetic order, or give one to a crystal that really has none."], "caution": "The crystal's structure or ground state is in some doubt; see the notes after the results.", "values": {"band_gap_eV": 3.31, "gap_type": "indirect", "valence_top_at": "Γ", "conduction_bottom_at": "zone-boundary point k = (0.5, 0, 0.5)", "least_direct_gap_eV": 3.43, "least_direct_gap_at": "zone-boundary point k = (0.5, 0, 0.5)", "band_gap_with_spin_orbit_eV": null}, "structure": {"cell": {"a": 7.018, "c": 19.892}, "sites": [["La", "3a", 0, 0, 0], ["Pu", "3b", 0, 0, 0.5], ["Br", "18f", -0.0169, 0.3273, 0.5825]], "relaxed_in": "r²SCAN+rVV10", "starting_structure": "a calculated one from the Alexandria database"}, "ground_state": {"method": "r²SCAN+rVV10", "program": "dft", "energy_above_hull_meV_per_atom": 92, "band_gap_eV": 1.04, "band_gap_with_spin_orbit_eV": 0.91, "magnetic_order": "ferromagnetic", "kind_of_order_is_decided_in_this_method": false}, "notes_on_the_results": {"notes": ["Both edges belong to the majority spin.", "HSE06 with spin–orbit coupling isn't set up here for magnets. The change that the coupling makes in r²SCAN+rVV10 would leave a gap of 3.18 eV, but what it does to this partly filled shell there needn't hold in HSE06.", "The remaining notes are on the crystal's structure and ground state.", "The ground state's moments on plutonium are the spins alone, without the orbital moments that spin–orbit coupling brings. The real moments on plutonium, and their order, may be quite different, or they may vanish.", "The magnetic order is undecided, since the lowest states are too close to rank with confidence.", "A distortion to a lower symmetry strains the crystal by up to 0.4%, which is averaged out in the structure that is given."]}, "run_times": {"this_property": ["HSE06 single point with band energies, 2 runs (8 atoms, 3×3×3 k-mesh, bands at 8 k-points, spin-polarised): 3.9 to 5.7 min each on 16 vCPUs (Intel Xeon).", "PBEsol+U single point, 2 runs (8 atoms, 12 k-points, spin-polarised): 10 to 36 s each on 4 vCPUs (Intel Xeon).", "PBEsol+U search for the lowest filling of the orbitals (8 atoms, 12 k-points, spin-polarised, light settings): 49 s on 4 vCPUs (Intel Xeon).", "Together these used 2.6 vCPU-hours."]}}